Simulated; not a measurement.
{"formula": "YScO2S", "space_group": "P4mm", "property": "electronic permittivity and Born charges", "method": {"name": "HSE06 perturbation theory, with the ions held, on the structure from r²SCAN", "program": "dft", "known_error": "In our tests of HSE06 on 19 crystals without moments, the electronic permittivity was typically 2% from the measured one, and at worst 35% too low."}, "notes": ["The indices and the reflectance, at normal incidence, hold well below the gap and above the vibrations, and the polarisability is by Clausius and Mossotti's relation. A single permittivity is a mean over directions, and the single index and the reflectance follow from the mean electronic permittivity. The principal indices are listed lowest first, and the birefringence is their spread.", "Tensors have x along a and y in the plane of a and b, and a Born tensor is that of the atom at its site's listed position, with a row for each direction of the field.", "The structure's stability wasn't tested in HSE06.", "The remaining notes are on the crystal's structure and ground state.", "The gap in r²SCAN is typically 20 to 30% too narrow, by our tests."], "values": {"electronic_permittivity": 4.32, "refractive_index": 2.08, "principal_refractive_indices": [2.06, 2.088, 2.088], "birefringence": 0.028, "reflectance_below_the_gap": 0.123, "electronic_polarisability_Å3_per_formula_unit": 10.7, "electronic_permittivity_tensor": [[4.36, 0, 0], [0, 4.36, 0], [0, 0, 4.24]], "born_charges_e": [{"site": "Y", "mean": 3.69, "tensor": [[4.09, 0, 0], [0, 4.09, 0], [0, 0, 2.89]]}, {"site": "Sc", "mean": 3.66, "tensor": [[3.58, 0, 0], [0, 3.58, 0], [0, 0, 3.82]]}, {"site": "O", "mean": -2.58, "tensor": [[-2.38, 0, 0], [0, -3.24, 0], [0, 0, -2.12]]}, {"site": "S", "mean": -2.19, "tensor": [[-2.05, 0, 0], [0, -2.05, 0], [0, 0, -2.47]]}]}, "structure": {"cell": {"a": 3.82, "c": 5.832}, "sites": [["Y", "1a", 0, 0, 0], ["Sc", "1b", 0.5, 0.5, 0.3408], ["O", "2c", 0.5, 0, 0.2156], ["S", "1b", 0.5, 0.5, 0.7695]], "relaxed_in": "r²SCAN", "starting_structure": "a calculated one from the Open Quantum Materials Database"}, "ground_state": {"method": "r²SCAN", "program": "dft", "energy_above_hull_meV_per_atom": 38, "magnetic_order": "none"}, "run_times": {"this_property": ["HSE06 single point (5 atoms, 36 k-points): 8 s on 16 vCPUs (Intel Xeon).", "HSE06 DFPT permittivity and Born charges with their ground state (5 atoms, 36 k-points, further k-points of its own for the field's response): 42 s on 16 vCPUs (Intel Xeon).", "Together these used 13 vCPU-minutes."]}}